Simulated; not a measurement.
{"formula": "BaMg4Zn", "space_group": "Pmma", "property": "relaxed structure and formation energy", "method": {"name": "r²SCAN", "program": "dft", "known_error": "On alloys and other crystals with few anions or none in our tests, it missed measured formation enthalpies by 0.05 eV per atom and volumes by 1.5% on average. Its competing phases and elements may have used any of our builds. Put on one zero, their energies agreed within 0.13 meV per atom in nine of ten, but about one magnetic run in fifty ended in another state."}, "notes": ["A learned potential took the relaxation's first steps, and DFT finished it. No distortion of lower symmetry was looked for, except any that an order of spins or orbitals brings, so the crystal may be unstable against one.", "The hull is built from a list of measured and predicted phases of these elements, in the same method. Most of those were relaxed by a learned potential and then loosely by DFT, which in a few left the potential's cell as it was.", "The states at the Fermi level are averaged over about 0.1 eV.", "A label such as Mg1 counts that element's sites, in the structure's order.", "The formation energy is relative to bcc Ba, hcp Mg and hcp Zn.", "Our list of phases has no other structure of this formula, so none was compared."], "structure": {"cell": {"a": 8.645, "b": 4.594, "c": 8.233}, "sites": [["Ba", "2e", 0.25, 0, 0.4002], ["Mg", "2a", 0, 0, 0], ["Mg", "2f", 0.25, 0.5, 0.045], ["Mg", "4j", 0.0677, 0.5, 0.724], ["Zn", "2e", 0.25, 0, 0.8077]], "relaxed_in": "r²SCAN", "before_relaxation": {"source": "a calculated one from the Alexandria database", "space_group": "Pmma", "cell": {"a": 8.845, "b": 4.522, "c": 8.224}, "sites": [["Ba", "2e", 0.25, 0, 0.398], ["Mg", "2a", 0, 0, 0], ["Mg", "2f", 0.25, 0.5, 0.0465], ["Mg", "4j", 0.0653, 0.5, 0.7182], ["Zn", "2e", 0.25, 0, 0.8089]]}}, "values": {"formation_energy_eV_per_atom": -0.1, "energy_above_hull_meV_per_atom": 19, "cohesive_energy_eV_per_atom": 1.83, "band_gap_eV": 0.0, "states_at_fermi_level_per_eV_per_atom": 0.5, "unenhanced_sommerfeld_coefficient_mJ_per_K2_per_mol_of_atoms": 1.18, "density_g_per_cm3": 3.05, "volume_Å3_per_atom": 27.25, "magnetic_order": "none", "dimensions_of_bonding": 3, "is_polar": false, "nearest_neighbours_Å": {"Mg–Zn": 2.68, "Ba–Zn": 3.35}, "neighbours": {"Ba": "1 Zn at 3.35 Å and 12 Mg (6 at 3.72, 4 at 3.86 and 2 at 3.94 Å)", "Mg1": "2 Zn at 2.68 Å (180° apart), 8 Mg (4 at 3.18 and 4 at 3.28 Å) and 2 Ba at 3.94 Å", "Mg2": "2 Zn at 3.02 Å, 8 Mg (2 at 3.08, 4 at 3.18 and 2 at 3.34 Å) and 2 Ba at 3.72 Å [distorted cuboctahedron]", "Mg3": "2 Zn at 2.87 Å, 5 Mg at 3.08 to 3.34 Å and 4 Ba (2 at 3.72 and 2 at 3.86 Å)", "Zn": "8 Mg (2 at 2.68, 4 at 2.87 and 2 at 3.02 Å) and 1 Ba at 3.35 Å"}, "lowest_mixture_of_other_formulas": [{"formula": "BaMg9Zn2", "space_group": "I4_1/amd", "share_of_atoms": 0.615, "formation_energy_eV_per_atom": -0.113, "structure_is_from": "Alexandria"}, {"formula": "BaMg2", "space_group": "P6_3/mmc", "share_of_atoms": 0.308, "formation_energy_eV_per_atom": -0.097, "structure_is_from": "the Materials Project"}, {"formula": "BaZn5", "space_group": "Cmcm", "share_of_atoms": 0.077, "formation_energy_eV_per_atom": -0.26, "structure_is_from": "the Materials Project"}], "energy_above_that_mixture_meV_per_atom": 19}, "notes_on_the_results": {"notes": ["The relaxed crystal is itself among the listed phases, one from Alexandria.", "No moments survive from a start with parallel spins."]}, "run_times": {"relaxation_and_ground_state": ["The learned potential PET-MAD, first guess at the structure, which DFT may not use (12 atoms): 14 s on 4 vCPUs (Intel Xeon).", "r²SCAN single point, 3 runs (12 atoms): from 14 s (108 k-points, light settings) to 26 s (45 k-points, spin-polarised) on 4 vCPUs (AMD EPYC), summing to 65 s.", "r²SCAN single point (12 atoms, 270 k-points): 11 s on 16 vCPUs (AMD EPYC).", "r²SCAN relaxation (12 atoms, 108 k-points, 6 steps): 12 s on 16 vCPUs (AMD EPYC).", "r²SCAN single point with band energies (12 atoms, 160 k-points, bands at 145 k-points): 12 s on 16 vCPUs (AMD EPYC).", "Together these used 15 vCPU-minutes."]}}